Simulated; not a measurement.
{"formula": "NbMnCoPt", "space_group": "Pmmm", "property": "magnetic ground state among collinear orders", "method": {"name": "r²SCAN", "program": "dft", "known_error": "On metals of V to Ni other than oxides and halides in our tests, it told rightly whether a magnet has a net moment or is an antiferromagnet in 82 of 96, made strong magnets' net moments 14% too large on average, and gave moments to 13 of 22 that have no magnetic order. Its competing phases and elements may have used any of our builds. Put on one zero, their energies agreed within 0.13 meV per atom in nine of ten, but about one magnetic run in fifty ended in another state."}, "notes": ["The moments are spins alone, and a site's is that within a sphere whose radius is about 0.4 of its atom's shortest bond.", "The values with spin–orbit coupling rest on a further run, with no atom moved and the spins started along c. All the others leave it out.", "Moments that are too large can reverse the polarisation's sign, as they do in iron.", "r²SCAN puts the magnetic metals Cr, Fe and Co too low in energy beside many of their compounds, so one that has been made can seem unstable, most of all where that element is among its competing phases.", "In our tests r²SCAN made most magnetic metals' net moments too large, a few by over half. A weak moment can be several times too large, and even a large one may not be real."], "caution": "Some of these results are doubtful; see the notes after them.", "values": {"magnetic_order": "ferrimagnetic", "kind_of_order_is_decided_in_this_method": true, "net_moment_μB_per_formula_unit": 2.88, "magnetisation_T": 0.6, "site_moments_μB": {"Nb": -0.75, "Mn": 3.15, "Co": 0.93}, "spin_polarisation_at_fermi_level_percent": -91, "with_spin_orbit": {"sizes_of_spin_moments_μB": {"Nb": 0.73, "Mn": 3.14, "Co": 0.93}, "net_spin_moment_μB_per_formula_unit": 2.9}, "without_it_on_the_same_k_points": {"sizes_of_spin_moments_μB": {"Nb": 0.75, "Mn": 3.15, "Co": 0.93}, "net_spin_moment_μB_per_formula_unit": 2.88}, "list_of_orders": [{"order": "parallel spins on Mn with Nb opposed", "energy_meV_per_magnetic_atom": 0}, {"order": "parallel spins on Mn with Co opposed", "energy_meV_per_magnetic_atom": 96}, {"order": "spins opposed in half of the Co–Mn pairs at 2.74 Å, none of the Mn–Mn pairs at 3.72 Å and all at 3.79 Å (1.3 μB on Co)", "energy_meV_per_magnetic_atom": 104}, {"order": "spins opposed in all of the Co–Mn pairs at 2.74 Å, all of the Mn–Mn pairs at 3.72 Å and none at 3.79 Å (1.2 μB on Co)", "energy_meV_per_magnetic_atom": 143}]}, "structure": {"cell": {"a": 3.73, "b": 3.791, "c": 3.963}, "sites": [["Nb", "1a", 0, 0, 0], ["Mn", "1d", 0.5, 0, 0.5], ["Co", "1f", 0.5, 0.5, 0], ["Pt", "1g", 0, 0.5, 0.5]], "relaxed_in": "r²SCAN", "starting_structure": "a calculated one from the Alexandria database"}, "ground_state": {"method": "r²SCAN", "program": "dft", "energy_above_hull_meV_per_atom": 155}, "notes_on_the_results": {"notes": ["By their coarse meshes of k-points, the list's energies can be several meV off.", "The polarisation is averaged over about 0.1 eV, and is negative since it favours the minority spin.", "This is the lowest state found from 11 collinear starts. The list's distances and energies, per Mn or Co atom, are from rougher runs with fewer k-points, on the structure relaxed from parallel spins. With the two compared states relaxed and with the full k-points, the best other state whose large spins aren't parallel lies 79 meV per Mn or Co atom higher. The list leaves out further states, from +110 up."]}}